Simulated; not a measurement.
{"formula": "MnPt3O6", "space_group": "Cmmm", "property": "electronic permittivity and Born charges", "method": {"name": "HSE06 perturbation theory, with the ions held, on the structure from r²SCAN+U (U = 1.7 eV on Mn), in its magnetic order", "program": "dft", "known_error": "In our tests of HSE06 on 15 magnetic insulators, beside four in which it gave no value or didn't finish, the electronic permittivity was typically 6% from the measured one, and no crystal's mean error was much over 10%, except in two compounds of Eu, whose values were 20 and 51% too high."}, "notes": ["The structure's stability wasn't tested in HSE06.", "The values leave out spin–orbit coupling.", "The remaining notes are on the crystal's structure and ground state.", "In our tests on oxides of divalent Mn or Ni, the gap in r²SCAN with a U was mostly too narrow, by up to 1.8 eV.", "r²SCAN+U can choose the wrong magnetic order, or give one to a crystal that really has none."], "caution": "Some of these results are doubtful; see the notes after them.", "structure": {"cell": {"a": 7.153, "b": 10.042, "c": 3.185}, "sites": [["Mn", "2a", 0, 0, 0], ["Pt", "2b", 0.5, 0, 0], ["Pt", "4f", 0.25, 0.25, 0.5], ["O", "4j", 0, 0.1534, 0.5], ["O", "8p", 0.2102, 0.372, 0]], "relaxed_in": "r²SCAN+U (U = 1.7 eV on Mn)", "starting_structure": "a calculated one from the Materials Project"}, "values": {"electronic_permittivity": null, "refractive_index": null, "principal_refractive_indices": null, "birefringence": null, "reflectance_below_the_gap": null, "electronic_polarisability_Å3_per_formula_unit": null, "electronic_permittivity_tensor": null, "born_charges_e": null}, "ground_state": {"method": "r²SCAN+U", "program": "dft", "energy_above_hull_meV_per_atom": 0, "magnetic_order": "antiferromagnetic"}, "notes_on_the_results": {"notes": ["The numbers that follow are only as calculated, and are too unsure to count as results. The response to a field didn't converge with the k-points of our usual mesh, and a run on a finer one gave no result.", "Electronic permittivity ε∞, with the ions held: 7.49 along a, 7.29 along b and 9.33 along c, with a mean of 8.04. Well below the gap and above the vibrations, the mean gives a refractive index of 2.835, and the birefringence is 0.354.", "Born charges in e, as means over directions: Mn +2.62 (principal values +2.16, +2.17 and +3.53), Pt1 +0.77 (principal values −1.25, +1.45 and +2.10), Pt2 +3.20 (principal values +1.01, +3.35 and +5.25), O1 −1.80 (principal values −3.12, −1.40 and −0.88), O2 −1.55 (principal values −2.42, −1.75 and −0.48).", "Where the gap without exact exchange is narrow or closed, as it is here, HSE06's electronic permittivity can be far off."]}, "run_times": {"this_property": ["HSE06 single point (20 atoms, 45 k-points, spin-polarised): 2.7 min on 16 vCPUs (AMD EPYC).", "HSE06 DFPT permittivity and Born charges with their ground state (20 atoms, 45 k-points, spin-polarised): 35 min on 32 vCPUs (AMD EPYC).", "PBEsol+U single point, 4 runs (20 atoms, spin-polarised): from 8 s (3×3×3 k-mesh, light settings) to 17 s (48 k-points) on 4 vCPUs (AMD EPYC), summing to 44 s.", "PBEsol+U single point (20 atoms, 192 k-points, spin-polarised): 10 s on 16 vCPUs (AMD EPYC).", "PBEsol+U search for the lowest filling of the orbitals, 2 runs (20 atoms, 16 k-points, spin-polarised, light settings): 9 to 10 s each on 4 vCPUs (AMD EPYC).", "PBEsol+U single point with band energies, 3 runs (20 atoms, 192 k-points, spin-polarised): from 10 s (bands at 10 k-points) to 23 s (bands at 103 k-points) on 16 vCPUs (AMD EPYC), summing to 46 s.", "HSE06 DFPT permittivity and Born charges with their ground state, unfinished (20 atoms, 180 k-points, spin-polarised): 10 h on 32 vCPUs (AMD EPYC).", "Together these used 340 vCPU-hours."]}}